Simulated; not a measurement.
{"formula": "Zr2TiPd3", "space_group": "Cmmm", "property": "optical response and colour of a metal", "method": {"name": "r²SCAN", "program": "dft", "known_error": "In our tests on 21 metals, its reflectance near 633 nm missed the measured one by 4 percentage points in the median, but by 19 to 28 in copper, TiN and AuAl₂, and in an earlier test by 38 in VN."}, "notes": ["The spectrum is that of independent particles, without local fields or spin–orbit coupling. The free electrons' damping isn't calculated, but taken as 0.1 eV. The transitions between bands are smeared by 0.1 eV, and their lifetimes, which would smooth peaks and dips, are left out.", "A reflectance is a flat surface's at normal incidence, and the colour is that of its mirror reflection in daylight. They and ε are means over polarisations. The film is free-standing and has that mean ε, and the sunlight is AM1.5G. The sphere is far smaller than the wavelength, and a value for a range is a mean over photon energy.", "These are the figures of the magnetic order that is given, and can change much with that order. The plasma energy and colour can be far off if the moments are false.", "The lowest plasmon is taken as the first energy at which ε₁ rises through zero with an ε₂ under 2, or under 5 if that zero is sharp. The strongest peak of energy loss can lie far higher. Over 8 eV ε₁ often grazes zero, so the plasmon can be many eV wide, and another zero could have counted. Its energy hasn't been tested against measurement."], "caution": "The crystal's structure or ground state is in some doubt; see the notes after the results.", "values": {"unscreened_plasma_energy_of_free_electrons_eV": 3.91, "least_unscreened_plasma_energy_over_polarisations_eV": 3.07, "polarisation_of_plasmon_and_onset": "along c", "lowest_plasmon_eV": 11.69, "interband_onset_eV": null, "reflectance_percent": {"450 nm": 40, "550 nm": 49, "633 nm": 58, "650 nm": 59}, "permittivity_at_633_nm": {"ε1": -5.6, "ε2": 14}, "interband_ε2": {"0.5 eV": 83, "0.75 eV": 62, "1 eV": 46, "1.25 eV": 31, "1.5 eV": 23, "2 eV": 14, "3 eV": 11, "5 eV": 10}, "plasmonic_quality_−ε1/ε2_at_633_nm": 0.4, "colour_CIELAB": {"L*": 76, "a*": 4, "b*": 10, "C*": 11}, "sunlight_absorbed_by_an_opaque_piece_percent": 40, "daylight_through_a_10_nm_film_percent": 35, "width_of_hyperbolic_range_eV": 0.0, "absorption_of_a_small_sphere_in_water_um2_per_um3": {"400 to 700 nm": 20, "700 to 1350 nm": 5.0}, "mean_interband_ε2_from_800_to_2500_nm": 47}, "structure": {"cell": {"a": 4.45, "b": 14.398, "c": 3.318}, "sites": [["Zr", "4i", 0, 0.3263, 0], ["Ti", "2a", 0, 0, 0], ["Pd", "2c", 0.5, 0, 0.5], ["Pd", "4j", 0, 0.138, 0.5]], "relaxed_in": "r²SCAN", "starting_structure": "a calculated one from the Alexandria database"}, "ground_state": {"method": "r²SCAN", "program": "dft", "energy_above_hull_meV_per_atom": 92, "magnetic_order": "ferromagnetic", "kind_of_order_is_decided_in_this_method": false}, "notes_on_the_results": {"notes": ["The free electrons' plasma energy is 3.91 eV (3.7 along a, 3.1 along b and 4.8 along c). The plasmon is given for light polarised along c, where the crystal conducts best. That polarisation's ε₁ first rises through zero at 2.39 eV, but with an ε₂ of 8.8 that is too damped to count as a plasmon. The lowest zero that is sharp, or has little loss, is the plasmon at 11.69 eV.", "Up to 8 eV, the mean ε₂ of the transitions between bands has a local peak of 14 at 4.3 eV. For light polarised along c, the ε₂ of the transitions between bands is already over 1 at 0.3 eV, the lowest energy that is looked at, so no onset is given. A clear window, in which it stays under 1 just above the plasmon, is looked for only where the plasmon lies under 5 eV.", "At 633 nm, depending on the polarisation, it reflects 61% along a, 54% along b and 58% along c, a contrast of 6 points by the unrounded values.", "The absorption of a small sphere of it in water has no strong, clear peak between 0.5 and 5 eV, but rises to 51 μm² per μm³ by 5 eV. The sphere's plasmon needs ε₁ near −3.5 and a small ε₂.", "From 2.39 eV to 2.88 eV, ε₁ is negative for one polarisation and positive for another, and that is the widest of several such stretches. But to count as hyperbolic it has to be larger in size than ε₂ in both, and no such range is 0.05 eV wide. Within that stretch it comes nearest at 2.51 eV, where ε is −2.3 + 12i along a, 1.9 + 9.0i along b and 1.7 + 8.9i along c.", "The remaining notes are on the crystal's structure and ground state.", "The magnetic order is undecided, since the lowest states are too close to rank with confidence. DFT often gives a metal weak moments that the real one lacks, so this one's may not be real."]}, "run_times": {"this_property": ["r²SCAN single point with independent-particle optics (6 atoms, 960 k-points, 480-point k-mesh for the optics, 110 bands, k·p interpolation between the k-points, spin-polarised): 85 s on 16 vCPUs (Intel Xeon)."]}}